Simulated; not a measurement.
{"formula": "CsGeB3O7", "space_group": "Pna2_1", "property": "relaxed structure and ground state", "method": {"name": "PBE", "program": "dft", "in_general": "The crystal is relaxed with density functional theory in a plane-wave PAW code, using PBE, a GGA functional, with spin. DFT starts from a learned potential's guess (PET-MAD or PET-OMat) where that lies near the starting structure, and from the starting structure too where the guess goes far. A few collinear magnetic orders are tried wherever a moment survives, and the relaxation keeps the starting symmetry unless such an order lowers it. All this is at 0 K, for perfectly ordered crystals, without zero-point energy, spin–orbit coupling, a Hubbard U or long-range dispersion forces."}, "values": {"volume_Å3_per_atom": 14.68, "density_g_per_cm3": 3.3, "formation_energy_eV_per_atom": -2.23, "band_gap_eV": 4.54, "least_direct_gap_eV": 4.54, "magnetic_order": "none"}, "structure": {"cell": {"a": 9.707, "b": 10.238, "c": 7.091}, "sites": [["Cs", "4a", 0.0001, 0.1773, 0], ["Ge", "4a", 0.2249, 0.3878, 0.4866], ["B", "4a", 0.0489, 0.7123, 0.9548], ["B", "4a", 0.1583, 0.5622, 0.1899], ["B", "4a", 0.1761, 0.5087, 0.8598], ["O", "4a", 0.0836, 0.6704, 0.1484], ["O", "4a", 0.0997, 0.6145, 0.813], ["O", "4a", 0.1091, 0.8421, 0.9146], ["O", "4a", 0.1011, 0.269, 0.4329], ["O", "4a", 0.1921, 0.5425, 0.3773], ["O", "4a", 0.2034, 0.4768, 0.0498], ["O", "4a", 0.2353, 0.4224, 0.734]], "relaxed_in": "PBE", "starting_structure": "a measured one from the Crystallography Open Database", "before_relaxation": {"space_group": "Pna2_1", "cell": {"a": 9.542, "b": 9.823, "c": 7.009}, "sites": [["Cs", "4a", 0.0035, 0.173, 0], ["Ge", "4a", 0.2301, 0.3904, 0.4883], ["B", "4a", 0.0394, 0.7178, 0.9548], ["B", "4a", 0.1524, 0.5646, 0.1914], ["B", "4a", 0.1749, 0.5109, 0.8611], ["O", "4a", 0.0742, 0.6744, 0.1482], ["O", "4a", 0.0919, 0.6163, 0.8131], ["O", "4a", 0.1014, 0.8522, 0.9145], ["O", "4a", 0.1125, 0.2635, 0.432], ["O", "4a", 0.1875, 0.5469, 0.3796], ["O", "4a", 0.2008, 0.4781, 0.0514], ["O", "4a", 0.2386, 0.4247, 0.7342]]}}, "measured": ["Measured at an unlisted temperature: a = 9.542 Å, b = 9.823 Å and c = 7.009 Å (Kong et al., Inorganic Chemistry, 2008; COD 4306484). The relaxed volume is 7.3% larger. In the measured cell, the relaxed fractional coordinates put every atom within 0.13 Å of its measured place."], "notes_on_the_results": {"notes": ["Relaxed CsGeB₃O₇: space group Pna2_1, 48 atoms in the primitive cell, 14.68 Å³ per atom, 3.30 g/cm³", "Neighbours: Cs has 11 O at 3.05 to 3.88 Å [1 more O at 4.02 Å]. Ge has 4 O (2 at 1.75 and 2 at 1.79 Å) [GeO₄ tetrahedron, angles 105 to 113°]. B1 has 4 O (3 at 1.48 and 1 at 1.50 Å). B2 and B3 have 3 O at 1.35 to 1.41 Å. O1 and O2 have 2 B at 1.35 to 1.50 Å (123 to 124° apart) and 1 Cs at 3.05 to 3.23 Å. O3 and O7 have 1 B at 1.38 to 1.48 Å, 1 Ge at 1.75 to 1.79 Å (B–O–Ge 123 to 137°) and 2 Cs (1 at 3.13 to 3.35 and 1 at 3.64 to 3.88 Å). O4 has 1 B at 1.48 Å, 1 Ge at 1.75 Å (B–O–Ge 124°) and 1 Cs at 3.36 Å. O5 has 1 B at 1.38 Å, 1 Ge at 1.79 Å (B–O–Ge 126°) and 2 Cs at 3.40 and 3.53 Å. O6 has 2 B at 1.39 and 1.41 Å (118° apart) and 2 Cs at 3.30 and 3.66 Å. The shortest Cs–B distance is 3.45 Å and Cs–Ge 3.99 Å.", "Formation energy: −2.230 eV per atom, from bcc Cs (space group Im-3m), Ge (space group Fd-3m), α-rhombohedral B (space group R-3m) and O₂ molecules.", "Magnetism: no moments survive from a start with parallel spins.", "Band gap (PBE): 4.54 eV, direct, at Γ."]}, "run_times": {"this_calculation": ["The learned potential PET-MAD, first guess at the structure, which DFT may not use (48 atoms): 22 s on 4 vCPUs (AMD EPYC).", "PBE single point (48 atoms, 16 k-points, spin-polarised): 2.9 min on 4 vCPUs (Intel Xeon).", "PBE single point (48 atoms, 54 k-points): 49 s on 16 vCPUs (Intel Xeon).", "PBE relaxation (48 atoms, 16 k-points, 7 steps): 48 s on 16 vCPUs (Intel Xeon).", "PBE single point with band energies (48 atoms, 16 k-points, bands at 47 k-points): 46 s on 16 vCPUs (Intel Xeon).", "PBE single point with band energies (48 atoms, 16 k-points, bands at 4 k-points): 1.8 min on 4 vCPUs (Intel Xeon).", "Together these used 58 vCPU-minutes."]}}